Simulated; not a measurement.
{"material": "CuAu(101) on HfSiO₄(100) (zircon structure)", "family": "metal films on oxides and halides", "design": {"metal": "CuAu(101)", "substrate": "HfSiO4(100)"}, "interface": "CuAu(101) on HfSiO₄(100) (zircon structure)", "metal_structure": "L1₀", "model": "A clean film on a clean face, at 0 K. It is strained to a common cell with at least six of its atoms to a layer, and never to a smaller one or a multiple of that, even where the two lattices match, so it usually meets the face at many different sites. The work of adhesion is the work to part them, or twice the metal's surface energy if that is less. The contact angle follows from it by the Young–Dupré equation.", "method": "r²SCAN+rVV10 with PAW at 450 eV, in the DFT code. The learned potential PET-MAD searched for the face's reconstruction and the film's placing, and DFT relaxed the lowest that it found, with the ceramic's lower half held and the film's outer layers rigid. There is no dipole correction. Each material's crystal and surface energy, and an insulator's band edges, were calculated once beforehand, and aren't among this design's timed runs.", "check_against_measurements": {"summary": "The work of adhesion was compared with published wetting, mostly read at second hand (Harding 1970, Ogino 1973, Li 1992, Gladkikh 2015, and others). Nearly all is of liquid drops, whose works were divided by 0.78, the median ratio of the liquids' measured tensions to the calculated surface energies. On 46 pairs, changes were 0.73 J/m² off, against 0.84 for predicting none, but changes of substrate alone were no better than predicting none, and Fe, Co and Ni on silica came out about 1 J/m² too low. So the least change is supported only for a change of metal. A single contact angle, fitted to all pairs, does better, at 0.60. Pairs that reacted in the laboratory were left out, though some are allowed here, such as Ti on MgO. The angle was not scored, and the height and the barrier are unchecked. Three pairs that were found later, on Y₂O₃ and BaTiO₃, were missed by 0.4 to 0.6 J/m², and leave those figures nearly as they are. Only 16 of the listed crystals were compared, so the rest are unchecked, as are films of Sb, Bi and compounds.", "properties": {"work of adhesion": {"bar": "missed, with an error in a change of 0.73 J/m² where at most 0.45 was allowed, and 73% of signs right where 80% were needed", "least_change_taken_as_resolved": "0.8 J/m²"}}, "failed": {"a work of adhesion's change between two substrates": "an error in a change of 0.68 J/m², against a bar of 0.45 and 0.60 for predicting no change"}}, "warnings": ["The film is perfectly ordered, and none of its elements is let gather at a face. Its contact angle is only formal."], "work_of_adhesion_J_per_m2": 0.71, "work_to_part_J_per_m2": 0.71, "work_to_part_before_sides_relax_J_per_m2": 0.93, "work_to_part_by_PET_MAD_J_per_m2": 0.34, "given_back_as_sides_relax_J_per_m2": {"film": 0.06, "ceramic": 0.15}, "contact_angle_degrees": 120, "metal_surface_energy_J_per_m2": 1.41, "ceramic_surface_energy_mean_of_both_faces_J_per_m2": 1.37, "first_layer_above_highest_ceramic_atom_angstrom": 2.06, "first_layer_to_nearest_ceramic_atom": {"Au–O": {"least_angstrom": 2.39, "mean_angstrom": 2.89, "film_atoms": 6, "film_atoms_near_the_least": 1, "near_means_within_angstrom": 0.35}, "Au–Hf": {"least_angstrom": 3.5, "mean_angstrom": 3.77, "film_atoms": 6, "film_atoms_near_the_least": 4, "near_means_within_angstrom": 0.35}, "Au–Si": {"least_angstrom": 3.45, "mean_angstrom": 3.75, "film_atoms": 6, "film_atoms_near_the_least": 3, "near_means_within_angstrom": 0.35}, "Cu–O": {"least_angstrom": 2.07, "mean_angstrom": 2.67, "film_atoms": 6, "film_atoms_near_the_least": 3, "near_means_within_angstrom": 0.35}, "Cu–Hf": {"least_angstrom": 3.21, "mean_angstrom": 3.65, "film_atoms": 6, "film_atoms_near_the_least": 3, "near_means_within_angstrom": 0.35}, "Cu–Si": {"least_angstrom": 3.19, "mean_angstrom": 3.65, "film_atoms": 6, "film_atoms_near_the_least": 3, "near_means_within_angstrom": 0.35}}, "in_the_top_angstrom_of_a_cell_of_the_bare_face": "2 O", "area_angstrom2": 78.3, "film_principal_strains": [0.0481, -0.0349], "angle_as_laid_between_film_shortest_in_plane_bond_and_face_shortest_repeat_degrees": 55.7, "k_mesh": [4, 2, 1], "electron_barrier_with_HSE06_edges_eV": 2.73, "ceramic_HSE06_gap_on_its_mesh_eV": 7.3, "barrier_range_over_the_middle_atoms_eV": 0.46, "barrier_definition": "The bulk's HSE06 conduction edge, lined up on the electrostatic potential at the slab's middle atoms, less the slab's r²SCAN+rVV10 Fermi level. The range is the span of those atoms' line-ups. That span is between single sites of a thin, relaxed slab, and isn't the mean's error. In 173 test designs the innermost atoms alone moved the mean by at most about 0.25 eV.", "bulk_HSE06_and_r2SCAN_edges_seconds_on_16_CPUs": 36, "crystals": ["CuAu is indexed in P4/mmm, with a = 2.845 Å, c = 3.533 Å, as DFT relaxed it. It started from the Crystallography Open Database's entry 9004223, which PET-MAD relaxed first."], "structure_relaxed_by_PET_MAD": {"cell_angstrom": [[5.964, 0.0, 0.0], [0.0, 13.133, 0.0], [0.0, 0.0, 28.728]], "elements": ["O", "O", "O", "O", "Hf", "Hf", "Si", "Si", "O", "O", "O", "O", "Hf", "Hf", "Si", "Si", "O", "O", "O", "O", "O", "O", "O", "O", "O", "O", "O", "O", "Hf", "Hf", "Si", "Si", "O", "O", "O", "O", "Hf", "Hf", "Si", "Si", "O", "O", "O", "O", "O", "O", "O", "O", "O", "O", "O", "O", "Hf", "Hf", "O", "O", "Si", "Si", "O", "O", "Hf", "Hf", "Si", "Si", "O", "O", "O", "O", "O", "O", "O", "O", "Cu", "Cu", "Cu", "Cu", "Cu", "Cu", "Au", "Au", "Au", "Au", "Au", "Au", "Cu", "Cu", "Cu", "Cu", "Cu", "Cu", "Au", "Au", "Au", "Au", "Au", "Au", "Cu", "Cu", "Cu", "Cu", "Cu", "Cu", "Au", "Au", "Au", "Au", "Au", "Au", "Cu", "Cu", "Cu", "Cu", "Cu", "Cu", "Au", "Au", "Au", "Au", "Au", "Au"], "positions_angstrom": [[2.48, 1.641, 5.5], [2.48, 8.208, 5.5], [3.483, 4.925, 5.5], [3.483, 11.491, 5.5], [5.156, 4.925, 6.723], [5.156, 11.491, 6.723], [3.689, 1.642, 6.557], [3.689, 8.208, 6.557], [4.838, 2.825, 6.553], [4.838, 9.391, 6.553], [4.838, 0.458, 6.553], [4.838, 7.025, 6.553], [0.808, 1.642, 6.723], [0.808, 8.208, 6.723], [2.274, 4.925, 6.557], [2.274, 11.491, 6.557], [1.126, 6.108, 6.553], [1.126, 12.674, 6.553], [1.126, 3.742, 6.553], [1.126, 10.308, 6.553], [2.705, 1.642, 7.901], [2.705, 8.208, 7.901], [3.259, 4.925, 7.901], [3.259, 11.492, 7.901], [5.618, 4.925, 8.747], [5.618, 11.492, 8.747], [0.346, 1.642, 8.747], [0.346, 8.208, 8.747], [2.237, 1.642, 9.956], [2.237, 8.208, 9.956], [0.746, 4.925, 9.956], [0.746, 11.492, 9.956], [1.82, 6.139, 9.956], [1.82, 12.706, 9.956], [1.82, 3.711, 9.956], [1.82, 10.277, 9.956], [3.728, 4.925, 9.956], [3.728, 11.492, 9.956], [5.219, 1.642, 9.956], [5.219, 8.208, 9.956], [4.144, 2.856, 9.956], [4.144, 9.423, 9.956], [4.144, 0.427, 9.956], [4.144, 6.994, 9.956], [5.638, 4.92, 11.194], [5.638, 11.499, 11.194], [0.326, 1.643, 11.2], [0.331, 8.21, 11.181], [2.68, 1.64, 12.069], [2.678, 8.205, 12.016], [3.288, 4.905, 12.061], [3.288, 11.513, 12.061], [5.19, 4.934, 13.211], [5.189, 11.479, 13.212], [4.835, 2.843, 13.347], [4.824, 9.396, 13.304], [3.724, 1.64, 13.336], [3.696, 8.206, 13.302], [4.84, 0.44, 13.348], [4.826, 7.018, 13.305], [0.795, 1.64, 13.218], [0.764, 8.207, 13.184], [2.261, 4.944, 13.342], [2.26, 11.468, 13.342], [1.116, 6.115, 13.324], [1.16, 12.686, 13.371], [1.158, 3.727, 13.369], [1.114, 10.299, 13.319], [2.594, 1.637, 14.491], [2.51, 8.209, 14.389], [3.416, 5.058, 14.47], [3.415, 11.356, 14.47], [3.314, 5.931, 16.491], [3.168, 1.627, 16.513], [3.316, 10.458, 16.499], [0.224, 5.998, 16.628], [0.282, 1.629, 16.638], [0.223, 10.394, 16.624], [1.739, 8.19, 16.698], [1.69, 3.83, 16.683], [1.691, 12.553, 16.685], [4.777, 8.192, 16.606], [4.804, 3.745, 16.627], [4.806, 12.639, 16.622], [3.267, 8.16, 18.812], [3.248, 3.785, 18.795], [3.253, 12.533, 18.793], [0.269, 8.159, 18.828], [0.253, 3.788, 18.856], [0.249, 12.536, 18.855], [1.785, 5.975, 18.79], [1.767, 1.586, 18.832], [1.784, 10.34, 18.789], [4.718, 5.966, 18.815], [4.696, 1.59, 18.801], [4.72, 10.34, 18.815], [3.246, 5.806, 21.012], [3.246, 1.429, 21.012], [3.246, 10.184, 21.012], [0.264, 5.806, 21.012], [0.264, 1.429, 21.012], [0.264, 10.184, 21.012], [1.755, 7.995, 21.012], [1.755, 3.618, 21.012], [1.755, 12.373, 21.012], [4.737, 7.995, 21.012], [4.737, 3.618, 21.012], [4.737, 12.373, 21.012], [3.246, 7.529, 23.228], [3.246, 3.151, 23.228], [3.246, 11.906, 23.228], [0.264, 7.529, 23.228], [0.264, 3.151, 23.228], [0.264, 11.906, 23.228], [1.755, 5.34, 23.228], [1.755, 0.962, 23.228], [1.755, 9.718, 23.228], [4.737, 5.34, 23.228], [4.737, 0.962, 23.228], [4.737, 9.718, 23.228]]}, "structure_relaxed_by_DFT": {"cell_angstrom": [[5.964, 0.0, 0.0], [0.0, 13.133, 0.0], [0.0, 0.0, 28.728]], "elements": ["O", "O", "O", "O", "Hf", "Hf", "Si", "Si", "O", "O", "O", "O", "Hf", "Hf", "Si", "Si", "O", "O", "O", "O", "O", "O", "O", "O", "O", "O", "O", "O", "Hf", "Hf", "Si", "Si", "O", "O", "O", "O", "Hf", "Hf", "Si", "Si", "O", "O", "O", "O", "O", "O", "O", "O", "O", "O", "O", "O", "Hf", "Hf", "O", "O", "Si", "Si", "O", "O", "Hf", "Hf", "Si", "Si", "O", "O", "O", "O", "O", "O", "O", "O", "Cu", "Cu", "Cu", "Cu", "Cu", "Cu", "Au", "Au", "Au", "Au", "Au", "Au", "Cu", "Cu", "Cu", "Cu", "Cu", "Cu", "Au", "Au", "Au", "Au", "Au", "Au", "Cu", "Cu", "Cu", "Cu", "Cu", "Cu", "Au", "Au", "Au", "Au", "Au", "Au", "Cu", "Cu", "Cu", "Cu", "Cu", "Cu", "Au", "Au", "Au", "Au", "Au", "Au"], "positions_angstrom": [[2.48, 1.641, 5.5], [2.48, 8.208, 5.5], [3.483, 4.925, 5.5], [3.483, 11.491, 5.5], [5.156, 4.925, 6.723], [5.156, 11.491, 6.723], [3.689, 1.642, 6.557], [3.689, 8.208, 6.557], [4.838, 2.825, 6.553], [4.838, 9.391, 6.553], [4.838, 0.458, 6.553], [4.838, 7.025, 6.553], [0.808, 1.642, 6.723], [0.808, 8.208, 6.723], [2.274, 4.925, 6.557], [2.274, 11.491, 6.557], [1.126, 6.108, 6.553], [1.126, 12.674, 6.553], [1.126, 3.742, 6.553], [1.126, 10.308, 6.553], [2.705, 1.642, 7.901], [2.705, 8.208, 7.901], [3.259, 4.925, 7.901], [3.259, 11.492, 7.901], [5.618, 4.925, 8.747], [5.618, 11.492, 8.747], [0.346, 1.642, 8.747], [0.346, 8.208, 8.747], [2.237, 1.642, 9.956], [2.237, 8.208, 9.956], [0.746, 4.925, 9.956], [0.746, 11.492, 9.956], [1.82, 6.139, 9.956], [1.82, 12.706, 9.956], [1.82, 3.711, 9.956], [1.82, 10.277, 9.956], [3.728, 4.925, 9.956], [3.728, 11.492, 9.956], [5.219, 1.642, 9.956], [5.219, 8.208, 9.956], [4.144, 2.856, 9.956], [4.144, 9.423, 9.956], [4.144, 0.427, 9.956], [4.144, 6.994, 9.956], [5.627, 4.921, 11.175], [5.627, 11.494, 11.175], [0.338, 1.641, 11.177], [0.341, 8.208, 11.163], [2.672, 1.641, 12.02], [2.672, 8.207, 11.978], [3.287, 4.909, 12.018], [3.287, 11.506, 12.018], [5.191, 4.931, 13.228], [5.191, 11.483, 13.228], [4.831, 2.847, 13.263], [4.82, 9.398, 13.24], [3.732, 1.64, 13.274], [3.7, 8.207, 13.258], [4.831, 0.434, 13.265], [4.819, 7.015, 13.238], [0.794, 1.641, 13.239], [0.749, 8.207, 13.197], [2.25, 4.947, 13.291], [2.25, 11.467, 13.291], [1.108, 6.118, 13.273], [1.164, 12.69, 13.299], [1.164, 3.724, 13.299], [1.108, 10.296, 13.272], [2.613, 1.639, 14.434], [2.512, 8.209, 14.341], [3.4, 5.075, 14.418], [3.4, 11.336, 14.418], [3.333, 5.939, 16.392], [3.195, 1.642, 16.418], [3.333, 10.476, 16.392], [0.242, 6.01, 16.459], [0.3, 1.641, 16.414], [0.24, 10.407, 16.46], [1.743, 8.21, 16.603], [1.697, 3.84, 16.61], [1.696, 12.576, 16.61], [4.812, 8.207, 16.524], [4.845, 3.769, 16.516], [4.844, 12.647, 16.52], [3.273, 8.224, 18.695], [3.279, 3.844, 18.672], [3.278, 12.601, 18.674], [0.289, 8.227, 18.731], [0.255, 3.864, 18.764], [0.254, 12.602, 18.764], [1.797, 6.025, 18.636], [1.767, 1.645, 18.678], [1.795, 10.402, 18.636], [4.735, 6.032, 18.671], [4.725, 1.647, 18.64], [4.737, 10.39, 18.674], [3.257, 5.771, 20.863], [3.257, 1.393, 20.863], [3.257, 10.149, 20.863], [0.275, 5.771, 20.863], [0.275, 1.393, 20.863], [0.275, 10.149, 20.863], [1.766, 7.96, 20.864], [1.766, 3.582, 20.864], [1.766, 12.338, 20.864], [4.748, 7.96, 20.864], [4.748, 3.582, 20.864], [4.748, 12.338, 20.864], [3.257, 7.493, 23.079], [3.257, 3.116, 23.079], [3.257, 11.871, 23.079], [0.275, 7.493, 23.079], [0.275, 3.116, 23.079], [0.275, 11.871, 23.079], [1.766, 5.305, 23.08], [1.766, 0.927, 23.08], [1.766, 9.682, 23.08], [4.748, 5.305, 23.08], [4.748, 0.927, 23.08], [4.748, 9.682, 23.08]]}, "run_times": ["search of a film's placings with PET-MAD (120 atoms): 97 s on 16 vCPUs (Intel Xeon).", "r²SCAN+rVV10 relaxation of a slab, 5 runs (48 to 120 atoms): 45 to 377 s each on 16 vCPUs (AMD EPYC, Intel Xeon).", "r²SCAN+rVV10 levels of a slab (120 atoms): 72 s on 16 vCPUs (AMD EPYC)."]}